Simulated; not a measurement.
{"formula": "InV9S12", "space_group": "R-3", "property": "band gap", "method": {"name": "HSE06, without phonons or spin–orbit coupling", "program": "dft", "known_error": "In our tests on 44 magnetic insulators of 3d metals, HSE06 missed the measured gap, mostly an edge of absorption, by 0.7 eV on average, and was usually too wide."}, "notes": ["Whether the gap is direct is left open, since the calculated cell is nearly 3 copies of a smaller one, whose bands it folds together.", "HSE06 can open a false gap in a magnetic chalcogenide, pnictide or intermetallic compound of V, Cr, Fe, Co or Ni that is really a metal, or make a real gap far too wide: in one of our tests three times the measured one.", "HSE06 with spin–orbit coupling isn't set up here for magnets.", "Spin–orbit coupling, which is left out, may change this gap.", "The remaining notes are on the crystal's structure and ground state.", "A non-collinear magnetic order, of which none was calculated, may be lower.", "r²SCAN can choose the wrong magnetic order, or give one to a crystal that really has none."], "caution": "The crystal's structure or ground state is in some doubt; see the notes after the results.", "structure": {"cell": {"a": 16.081, "c": 10.44}, "sites": [["In", "3a", 0, 0, 0], ["In", "3b", 0, 0, 0.5], ["V", "18f", 0.0497, 0.4584, 0.0847], ["V", "18f", 0.0545, 0.4595, 0.413], ["V", "18f", 0.0557, 0.4623, 0.7534], ["S", "18f", -0.0015, 0.6674, 0.0827], ["S", "18f", 0.0882, 0.8658, 0.5812], ["S", "18f", 0.0891, 0.8685, 0.9161], ["S", "18f", 0.0879, 0.8694, 0.2529]], "relaxed_in": "r²SCAN", "starting_structure": "a calculated one from the Alexandria database"}, "values": {"band_gap_eV": 1.02, "gap_type": null, "least_direct_gap_eV": null, "band_gap_with_spin_orbit_eV": null}, "ground_state": {"method": "r²SCAN", "program": "dft", "energy_above_hull_meV_per_atom": 36, "band_gap_eV": 0.21, "magnetic_order": "antiferromagnetic", "kind_of_order_is_decided_in_this_method": false}, "notes_on_the_results": {"notes": ["The remaining notes are on the crystal's structure and ground state.", "The magnetic order is undecided, since the lowest states are too close to rank with confidence.", "In its magnetic order, a distortion strains the crystal by up to 0.4% and shifts atoms by up to 0.08 Å, which is averaged out in the structure that is given.", "Calculated moments can open a gap as narrow as this crystal's in one that is really a metal, as r²SCAN's do in TaSe₂, though a real gap may also be wider."]}, "run_times": {"this_property": ["HSE06 single point with band energies (44 atoms, 8 k-points, bands at 4 k-points, spin-polarised): 3.6 min on 32 vCPUs (Intel Xeon)."]}}